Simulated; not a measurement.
{"formula": "Ba5Ta2O9(O2)", "space_group": "C2/c", "property": "vacancy", "of": {"defect": "Ba vacancy", "site": ["Ba", "8f", 0.0102, 0.1641, 0.4771], "charge": 0}, "method": {"name": "r²SCAN supercell, relaxed in a fixed cell", "program": "dft", "known_error": "In 25 pure metals the vacancy's energy was 0.3 eV from the measured one on average and up to 1.1 eV off, and five vacancies other than O's in compounds with a gap were 0.2 to 1.1 eV too low; no alloy or metallic compound was checked, and of magnetic compounds only two oxides, whose O vacancies were 0.3 and 0.9 eV too high."}, "notes": ["It is in a supercell of 108 atoms that repeats every 10.5 Å.", "In the compound the chemical potential of Ba is at most its element's, and wherever it is lower, the vacancy costs less by as much.", "Only the neutral defect was calculated, though in a crystal with a gap a charged one may cost less.", "An element's sites are numbered in the order in which the structure lists them.", "The values leave out spin–orbit coupling.", "The remaining notes are on the crystal's structure and ground state.", "In a wide-gap oxide of Ti, V, Nb, Ta, Mo or W, the gap in r²SCAN is typically 0 to 15% below the measured edge of absorption, by our tests."], "caution": "Some of these results are doubtful; see the notes after them.", "values": {"formation_energy_with_its_atom_put_in_its_element_eV": 6.24, "the_same_with_no_atom_moved_eV": 8.04, "element_as": "bcc Ba (space group Im-3m)", "change_of_net_moment_muB": null}, "structure": {"cell": {"a": 6.081, "b": 10.473, "c": 18.379, "beta": 91.6}, "sites": [["Ba", "4e", 0, 0.1628, 0.25], ["Ba", "8f", 0.0013, 0.4992, 0.3615], ["Ba", "8f", 0.0102, 0.1641, 0.4771], ["Ta", "8f", 0.0086, 0.1674, 0.6702], ["O", "4e", 0, 0.6859, 0.25], ["O", "8f", 0.0271, 0.0067, 0.6234], ["O", "8f", 0.1055, 0.4635, 0.5008], ["O", "8f", 0.2069, 0.2438, 0.8925], ["O", "8f", 0.2187, 0.0972, 0.757], ["O", "8f", 0.2403, 0.256, 0.3722]], "relaxed_in": "r²SCAN", "starting_structure": "a guess, made by putting other elements into another crystal's structure, and relaxing or resizing it with learned potentials"}, "ground_state": {"method": "r²SCAN", "program": "dft", "energy_above_hull_meV_per_atom": 0, "magnetic_order": "none"}, "notes_on_the_results": {"notes": ["Of the sites that DFT relaxed, the cheapest is Ba3. In the unrelaxed cell, electrons or holes crowd the bands, for which our own rough estimate has taken 0.91 eV off. Without such corrections, relaxing gains 1.96 eV.", "Relaxing moves the nearest atoms: 5 O by 0.05 to 0.34 Å outwards.", "It has no moment. A state with 2.0 μB lies 0.36 eV lower in this cell. It was set aside, since it lies higher once each has its estimated correction for band filling. That estimate is rough for such a vacancy, so its moment is unsure. The crystal's gap in r²SCAN is 3.54 eV, and the vacancy leaves 2.0 holes in the valence band or near it. Electrons or holes crowd the band of so small a cell, and an estimate of that, 0.75 eV, has been taken off the energy. Even so, the vacancy's energy can lie 0.5 eV from a lone one's.", "Many real oxides, nitrides and halides trap a hole on one or two anions beside a cation's vacancy, and a functional without exact exchange tends to spread it. So such a vacancy's empty levels may lie much deeper in the gap, and nothing here shows that it is a shallow acceptor.", "A learned potential (PET-OMat) gave DFT its first guess. It also pushed the atoms around this vacancy to look for other minima, and the lowest that it reached in that way led DFT to the same energy as another starting structure. From the undistorted crystal, DFT reached the same energy. Four further starting structures for DFT, on one of the sites, had a new bond between two of the vacancy's anions. Those gave no clearly lower form. Also relaxed: Ba3 from a starting structure with bonded anions, 2.08 eV higher (its largest move is O's 1.51 Å and its shortest new contact is O–O at 1.47 Å); Ba3 from a starting structure with bonded anions, 2.23 eV higher (its largest move is O's 1.03 Å and its shortest new contact is O–O at 1.49 Å); Ba3 from a starting structure with bonded anions, 2.26 eV higher (its largest move is O's 1.32 Å and its shortest new contact is O–O at 1.49 Å); Ba3 from a starting structure with bonded anions, 2.28 eV higher. Further sites were relaxed only with that potential, which puts Ba2 and Ba1 higher, though it can misrank them."]}, "run_times": {"this_property": ["The learned potential PET-OMat, relaxations of a supercell with a vacancy (107 atoms, 3 defect positions): 5.3 min on 16 vCPUs (AMD EPYC).", "r²SCAN relaxation in a fixed cell, 11 runs (3 k-points): from 42 s (108 atoms, 8 steps) to 4.7 min (107 atoms, spin-polarised, 16 steps) on 16 vCPUs (AMD EPYC), summing to 18 min.", "r²SCAN single point, 18 runs: from 13 s (36 atoms, 45 k-points) to 1.8 min (107 atoms, 15 k-points) on 16 vCPUs (AMD EPYC), summing to 15 min.", "r²SCAN single point (36 atoms, 9 k-points): 14 s on 4 vCPUs (AMD EPYC).", "Together these used 10 vCPU-hours.", "Its runs, timed or not, include those on the perfect crystal, but not any shared ones behind its element's energy."]}}